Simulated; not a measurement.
{"material": "amorphous SiO₂/largely crystalline HfO₂ with an oxide layer of 50% Mo and 50% Pr", "family": "dipole layers between amorphous silica and largely crystalline hafnia", "design": {"dopant": "Pr", "codopant": "Mo", "share": 50}, "added_cations_1e14_per_cm2": {"Mo": 3.63, "Pr": 3.63}, "method": "Learned potentials made this structure. NEP89 quenched the two films, and PET-MAD relaxed them, and then, with every mass set to 25 u, melted the middle of the stack at 5000 K, held it at 3200 K for 4.5 ps, cooled it to 1400 K in 9 ps and then to 100 K, and relaxed it. r²SCAN in our DFT code at 500 eV (PAW, Γ point, dipole correction) then relaxed it for up to 12 steps, towards 0.12 eV/Å. Atoms tagged 0 stayed where the potentials put them, and those tagged 2 moved as one body. The undoped stacks' and crystalline oxides' values were calculated beforehand in our DFT code, with the same PAW files. A threshold shift is the vacuum step of a blank, which is the same stack with a layer of HfO₂, less this stack's. The learned potential is poor for open 4f shells, so it melted La in place of Pr, and only the DFT relaxation tells the two apart. There Pr is trivalent, with its 4f electrons held in the core, so their levels are left out of the gap.", "check_against_measurements": "This method missed its check: for six elements, differences between mean shifts were 0.32 V off, where 0.25 was allowed and predicting no change gives 0.44. That supports a large change's direction, and not its size. The other quantities are unchecked. No measured shift was compared for Mo. No measured shift was compared for Pr.", "limits": "There is no silicon channel, gate metal or fixed charge, and the layer was put at the interface by hand. The potentials have no explicit long-range electrostatics. PET-MAD's energies favour large dipoles more than r²SCAN's do, so it probably exaggerates differences between layers. The slab's free faces can set its gap. The melt's height is fixed by an assumed volume for each oxide, which the added thickness mostly repeats.", "note": "This is one small glass. Its step scatters from glass to glass by 0.6 to 1.2 V, depending on the layer, so only the mean of many is a prediction. A state's shares are as our DFT code divides it among the atoms, and another division would give other shares.", "caution": "Some of these results are doubtful; see the notes after them.", "zero_of_the_shifts": "The blank only adds HfO₂ to HfO₂, which should shift nothing, yet its vacuum step lies 0.26 ± 0.05 V from that of the stack with no layer, for an unknown cause. So the zero of these shifts is unsure by about that much, and those from the blank were mostly more negative than the measured ones.", "threshold_shift_of_all_cells_V": {"mean": -0.447, "standard_error": 0.077, "cells": 127, "mean_from_the_stack_with_no_layer": -0.185}, "r2SCAN": {"vacuum_step_hafnia_less_silica_eV": -1.831, "slab_gap_eV": 3.004, "highest_filled_state_shares": {"O": 0.95, "Si": 0.0, "Hf": 0.03, "Pr": 0.01, "Mo": 0.01}, "lowest_empty_state_shares": {"O": 0.4, "Si": 0.0, "Hf": 0.03, "Pr": 0.02, "Mo": 0.55}, "threshold_shift_V": -0.168, "largest_force_left_eV_per_angstrom": 0.336, "dopants": {"Mo": {"effective_coordination_number": 4.09, "oxygen_bond_angstrom": 1.791, "share_of_its_oxygens_on_Si": 0.24, "share_of_its_oxygens_on_Hf": 0.24}, "Pr": {"effective_coordination_number": 5.07, "oxygen_bond_angstrom": 2.385, "share_of_its_oxygens_on_Si": 0.18, "share_of_its_oxygens_on_Hf": 0.47}}, "Si_O_Si_bridges": 45, "oxygens_on_one_Si": 6, "O_O_bonds": 0}, "HSE06_on_that_structure": {"vacuum_step_hafnia_less_silica_eV": -1.937, "slab_gap_eV": 4.062}, "structure_from_the_learned_potentials": {"cell_angstrom": [10.5, 10.5, 30.0], "elements": "O O O O Si O O Si O O O Si O O Si O O Si O O O O O O O O O O Si O Si O Si O O Si O Si O O O O Si O Si O O Si O O Si Si Si O O Si O O O O O Si Si O Si Si O Si Si Si O O O O O O O O O O O Hf Hf O Hf Hf O O O O O O O O O O O O O Hf O Hf O Hf O O O Hf O O O O Hf O O O O O Hf O Hf O Hf Hf Hf Hf Hf Hf Hf Hf O O O Hf Hf O O Hf O O O Hf O Hf O O O O O Pr O O Pr O Pr O O Mo O O Mo O O O Mo O O O Mo Pr", "tags": "10111101010011110011001101001001100010001001010101010111000000010100100111211111222121211122212122222212121112221111221211211111212212222222111211111111111111111111111111", "positions_angstrom": [[0.892, 1.78, 9.904], [8.316, 8.392, 5.361], [3.71, 3.593, 11.692], [1.601, 0.674, 12.524], [0.934, 1.976, 13.246], [8.141, 4.855, 12.228], [6.318, 6.711, 5.183], [4.496, 3.592, 10.282], [1.421, 1.264, 5.437], [6.261, 0.742, 10.309], [6.534, 1.057, 5.862], [5.37, 5.598, 5.874], [3.988, 9.985, 10.057], [4.148, 4.932, 9.416], [8.795, 9.059, 11.386], [10.356, 2.637, 12.166], [9.181, 1.003, 5.503], [1.27, 0.757, 8.734], [7.788, 10.079, 12.111], [8.782, 1.343, 10.481], [0.269, 9.429, 5.637], [5.67, 9.144, 5.669], [8.723, 7.599, 12.115], [3.275, 7.506, 9.074], [2.613, 5.385, 7.478], [6.574, 6.266, 11.184], [7.86, 4.992, 8.039], [8.038, 2.604, 7.219], [6.479, 4.745, 11.854], [3.978, 0.631, 5.638], [2.709, 4.539, 6.093], [9.082, 6.154, 9.998], [2.799, 8.894, 9.873], [3.137, 3.019, 6.391], [5.168, 0.045, 7.935], [8.206, 8.943, 8.262], [1.52, 9.708, 9.237], [0.126, 0.5, 6.02], [1.202, 4.577, 5.501], [2.591, 0.856, 7.807], [2.082, 3.031, 13.63], [9.595, 8.329, 7.683], [6.825, 8.054, 5.944], [10.302, 5.9, 15.253], [2.78, 1.459, 6.306], [4.309, 2.179, 9.471], [8.992, 4.563, 5.699], [8.211, 6.288, 11.349], [10.44, 6.802, 5.709], [7.236, 2.081, 12.531], [10.389, 5.257, 6.182], [1.234, 9.602, 12.267], [3.793, 6.082, 8.318], [10.311, 9.563, 11.488], [9.59, 3.68, 9.795], [7.441, 1.007, 11.377], [3.939, 5.173, 5.206], [8.042, 10.459, 7.696], [7.034, 8.044, 7.573], [0.086, 0.824, 7.633], [4.993, 6.322, 7.275], [9.786, 8.22, 6.068], [7.77, 4.099, 6.689], [8.257, 8.891, 9.858], [9.235, 4.966, 8.908], [4.918, 0.646, 9.427], [6.305, 4.276, 6.031], [5.329, 0.082, 6.312], [10.021, 2.359, 10.584], [7.97, 1.132, 6.584], [10.423, 5.112, 7.816], [2.296, 8.691, 11.423], [7.229, 3.519, 20.795], [2.408, 2.05, 19.724], [5.767, 7.059, 24.763], [9.806, 7.014, 21.151], [4.644, 3.562, 21.107], [10.407, 3.523, 21.042], [4.68, 0.059, 21.07], [7.337, 8.835, 19.061], [8.53, 1.808, 23.001], [1.81, 8.804, 24.389], [4.396, 0.056, 23.29], [7.163, 6.972, 20.764], [9.644, 3.558, 23.29], [6.135, 5.145, 20.74], [5.808, 5.302, 22.807], [2.759, 7.108, 17.786], [10.202, 1.354, 18.928], [2.3, 3.338, 17.363], [8.209, 7.054, 24.816], [2.957, 0.055, 24.814], [3.281, 5.306, 23.002], [6.089, 3.748, 10.648], [0.516, 7.057, 24.761], [4.55, 2.349, 14.584], [5.767, 3.555, 24.765], [0.56, 8.804, 22.804], [2.958, 3.555, 24.817], [1.809, 5.305, 24.389], [8.209, 0.055, 24.814], [7.062, 8.804, 24.391], [1.844, 7.198, 20.728], [1.81, 1.803, 24.39], [2.291, 4.968, 19.622], [0.558, 5.306, 22.803], [9.878, 0.06, 21.148], [0.632, 8.799, 20.754], [4.702, 7.062, 21.209], [3.28, 1.807, 23.001], [8.532, 8.805, 23.0], [8.529, 5.306, 22.999], [8.614, 7.121, 19.311], [9.408, 8.373, 14.799], [4.797, 5.31, 19.131], [9.906, 8.774, 19.197], [8.208, 3.557, 24.817], [5.808, 1.797, 22.808], [3.454, 6.829, 19.609], [0.557, 1.796, 22.805], [6.16, 1.846, 20.697], [7.226, 0.064, 20.904], [7.06, 1.804, 24.392], [5.998, 8.811, 20.652], [3.539, 0.187, 19.238], [0.584, 5.392, 20.626], [0.687, 1.673, 20.641], [3.584, 3.526, 18.924], [4.395, 3.556, 23.294], [6.098, 1.648, 17.196], [2.958, 7.055, 24.815], [5.808, 8.803, 22.807], [4.393, 8.716, 19.215], [9.646, 0.056, 23.288], [7.061, 5.305, 24.392], [3.28, 8.805, 23.0], [0.517, 3.557, 24.759], [4.396, 7.057, 23.291], [5.768, 0.056, 24.763], [0.517, 0.056, 24.761], [8.521, 7.301, 17.188], [8.606, 10.49, 19.333], [7.303, 1.471, 18.77], [9.646, 7.056, 23.288], [5.443, 6.62, 16.754], [3.535, 4.891, 14.82], [5.277, 3.606, 17.311], [2.082, 7.195, 15.299], [2.356, 10.295, 17.595], [0.866, 1.291, 16.911], [1.925, 10.245, 20.462], [7.326, 5.435, 18.708], [8.32, 3.041, 14.191], [7.382, 1.86, 15.79], [1.349, 5.486, 16.969], [0.062, 1.765, 14.611], [0.913, 6.42, 12.81], [8.357, 8.746, 16.176], [4.94, 0.071, 17.262], [6.704, 8.919, 15.695], [0.617, 7.207, 14.268], [1.101, 9.032, 13.765], [8.971, 10.191, 17.084], [4.814, 1.852, 19.096], [3.89, 3.649, 13.686], [10.198, 5.782, 18.886], [7.368, 4.798, 15.95], [5.673, 4.495, 13.209], [6.291, 5.184, 17.229], [3.997, 8.629, 16.533]]}, "structure_after_r2SCAN": {"cell_angstrom": [10.5, 10.5, 30.0], "elements": "O O O O Si O O Si O O O Si O O Si O O Si O O O O O O O O O O Si O Si O Si O O Si O Si O O O O Si O Si O O Si O O Si Si Si O O Si O O O O O Si Si O Si Si O Si Si Si O O O O O O O O O O O Hf Hf O Hf Hf O O O O O O O O O O O O O Hf O Hf O Hf O O O Hf O O O O Hf O O O O O Hf O Hf O Hf Hf Hf Hf Hf Hf Hf Hf O O O Hf Hf O O Hf O O O Hf O Hf O O O O O Pr O O Pr O Pr O O Mo O O Mo O O O Mo O O O Mo Pr", "tags": "10111101010011110011001101001001100010001001010101010111000000010100100111211111222121211122212122222212121112221111221211211111212212222222111211111111111111111111111111", "positions_angstrom": [[0.927, 1.795, 9.896], [8.316, 8.392, 5.361], [3.708, 3.476, 11.596], [1.661, 0.446, 12.557], [1.023, 1.798, 13.184], [8.182, 4.773, 12.201], [6.318, 6.711, 5.183], [4.515, 3.557, 10.194], [1.421, 1.264, 5.437], [6.251, 0.691, 10.285], [6.534, 1.057, 5.862], [5.37, 5.598, 5.874], [3.96, 9.984, 10.061], [4.147, 4.927, 9.408], [8.763, 9.02, 11.378], [10.383, 2.452, 12.156], [9.181, 1.003, 5.503], [1.27, 0.757, 8.734], [7.837, 10.125, 12.098], [8.81, 1.296, 10.372], [0.269, 9.429, 5.637], [5.67, 9.144, 5.669], [8.577, 7.574, 12.084], [3.281, 7.508, 9.041], [2.613, 5.385, 7.478], [6.545, 6.117, 11.173], [7.86, 4.992, 8.039], [8.038, 2.604, 7.219], [6.551, 4.571, 11.806], [3.978, 0.631, 5.638], [2.709, 4.539, 6.093], [9.065, 6.149, 9.998], [2.79, 8.875, 9.851], [3.137, 3.019, 6.391], [5.168, 0.045, 7.935], [8.206, 8.943, 8.262], [1.508, 9.709, 9.246], [0.126, 0.5, 6.02], [1.202, 4.577, 5.501], [2.591, 0.856, 7.807], [2.128, 2.897, 13.545], [9.595, 8.329, 7.683], [6.825, 8.054, 5.944], [10.496, 5.259, 14.803], [2.78, 1.459, 6.306], [4.315, 2.157, 9.385], [8.992, 4.563, 5.699], [8.165, 6.225, 11.337], [10.44, 6.802, 5.709], [7.276, 2.162, 12.351], [10.389, 5.257, 6.182], [1.224, 9.389, 12.276], [3.793, 6.082, 8.318], [10.305, 9.442, 11.496], [9.598, 3.681, 9.815], [7.467, 1.004, 11.284], [3.939, 5.173, 5.206], [8.042, 10.459, 7.696], [7.034, 8.044, 7.573], [0.086, 0.824, 7.633], [4.993, 6.322, 7.275], [9.786, 8.22, 6.068], [7.77, 4.099, 6.689], [8.228, 8.896, 9.853], [9.235, 4.966, 8.908], [4.903, 0.625, 9.413], [6.305, 4.276, 6.031], [5.329, 0.082, 6.312], [10.029, 2.328, 10.544], [7.97, 1.132, 6.584], [10.423, 5.112, 7.816], [2.304, 8.563, 11.38], [7.43, 2.559, 20.439], [2.567, 1.059, 19.163], [5.995, 6.064, 24.316], [10.02, 6.032, 20.697], [4.84, 2.578, 20.666], [10.644, 2.529, 20.582], [4.883, -0.915, 20.629], [7.51, 7.85, 18.676], [8.757, 0.812, 22.553], [2.037, 7.809, 23.942], [4.624, -0.939, 22.843], [7.385, 5.986, 20.351], [9.871, 2.563, 22.843], [6.347, 4.18, 20.315], [6.036, 4.307, 22.36], [2.886, 6.204, 17.353], [10.386, 0.361, 18.493], [2.514, 2.43, 16.902], [8.437, 6.059, 24.368], [3.185, -0.94, 24.366], [3.508, 4.311, 22.554], [6.105, 3.663, 10.546], [0.744, 6.062, 24.314], [4.661, 1.877, 14.011], [5.995, 2.56, 24.318], [0.787, 7.809, 22.357], [3.185, 2.56, 24.37], [2.037, 4.31, 23.942], [8.436, -0.94, 24.366], [7.289, 7.809, 23.943], [2.046, 6.225, 20.268], [2.037, 0.808, 23.942], [2.523, 3.996, 19.194], [0.785, 4.311, 22.356], [10.093, -0.93, 20.711], [0.834, 7.82, 20.295], [4.903, 6.075, 20.754], [3.508, 0.812, 22.554], [8.759, 7.81, 22.553], [8.757, 4.311, 22.552], [8.829, 6.135, 18.883], [9.449, 7.65, 14.496], [5.002, 4.339, 18.704], [10.089, 7.808, 18.738], [8.436, 2.562, 24.37], [6.035, 0.802, 22.36], [3.641, 5.871, 19.137], [0.785, 0.801, 22.358], [6.366, 0.884, 20.276], [7.423, -0.918, 20.506], [7.288, 0.808, 23.944], [6.18, 7.826, 20.218], [3.772, -0.781, 18.763], [0.793, 4.408, 20.131], [0.9, 0.671, 20.183], [3.793, 2.565, 18.478], [4.622, 2.562, 22.846], [6.385, 0.742, 16.835], [3.185, 6.06, 24.368], [6.036, 7.808, 22.36], [4.586, 7.756, 18.764], [9.874, -0.939, 22.841], [7.288, 4.31, 23.944], [3.508, 7.81, 22.553], [0.745, 2.562, 24.312], [4.623, 6.062, 22.843], [5.995, -0.939, 24.316], [0.744, -0.939, 24.314], [8.556, 6.37, 16.778], [8.77, 9.517, 18.936], [7.537, 0.592, 18.454], [9.874, 6.061, 22.841], [5.567, 5.812, 16.606], [3.728, 4.338, 14.97], [5.478, 2.678, 16.903], [2.266, 6.623, 14.784], [2.63, 9.373, 17.103], [1.172, 0.531, 16.583], [2.127, 9.257, 19.964], [7.527, 4.422, 18.326], [8.573, 2.693, 14.08], [7.575, 1.192, 15.415], [1.705, 4.595, 16.291], [0.189, 1.543, 14.564], [0.806, 6.205, 12.356], [8.287, 7.829, 15.82], [5.21, -0.827, 16.831], [6.654, 7.891, 15.239], [0.686, 6.722, 13.95], [1.088, 8.679, 13.716], [8.73, 9.304, 16.743], [5.025, 0.903, 18.671], [4.02, 3.366, 13.522], [10.403, 4.815, 18.409], [7.431, 4.136, 15.548], [5.648, 4.348, 13.116], [6.39, 4.325, 16.911], [4.181, 7.724, 16.071]]}, "notes_on_the_results": {"known_limit": "Where our DFT code holds a lanthanide's 4f shell in the core, it uses pslibrary's PAW files with an added f projector. That projector was set by agreement with VASP, so a repeat in VASP isn't wholly independent. "}, "run_times": ["melt and quench of 2 cells with the learned potential PET-MAD, 64 runs (170 atoms): 4,188 to 8,327 s each on 4 vCPUs (AMD EPYC).", "r²SCAN relaxation in our DFT code, 128 runs (170 atoms): 178 to 1,289 s each on 16 vCPUs (AMD EPYC, Intel Xeon).", "HSE06 single point in our DFT code, 4 runs (170 atoms): 519 to 1,327 s each on 16 vCPUs (AMD EPYC, Intel Xeon)."]}